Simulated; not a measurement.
{"material": "amorphous SiO₂/largely crystalline HfO₂ with an oxide layer of 50% Mo and 50% Pr", "family": "dipole layers between amorphous silica and largely crystalline hafnia", "design": {"dopant": "Pr", "codopant": "Mo", "share": 50}, "added_cations_1e14_per_cm2": {"Mo": 3.63, "Pr": 3.63}, "method": "Learned potentials made this structure. NEP89 quenched the two films, and PET-MAD relaxed them, and then, with every mass set to 25 u, melted the middle of the stack at 5000 K, held it at 3200 K for 4.5 ps, cooled it to 1400 K in 9 ps and then to 100 K, and relaxed it. r²SCAN in our DFT code at 500 eV (PAW, Γ point, dipole correction) then relaxed it for up to 12 steps, towards 0.12 eV/Å. Atoms tagged 0 stayed where the potentials put them, and those tagged 2 moved as one body. The undoped stacks' and crystalline oxides' values were calculated beforehand in our DFT code, with the same PAW files. A threshold shift is the vacuum step of a blank, which is the same stack with a layer of HfO₂, less this stack's. The learned potential is poor for open 4f shells, so it melted La in place of Pr, and only the DFT relaxation tells the two apart. There Pr is trivalent, with its 4f electrons held in the core, so their levels are left out of the gap.", "check_against_measurements": "This method missed its check: for six elements, differences between mean shifts were 0.32 V off, where 0.25 was allowed and predicting no change gives 0.44. That supports a large change's direction, and not its size. The other quantities are unchecked. No measured shift was compared for Mo. No measured shift was compared for Pr.", "limits": "There is no silicon channel, gate metal or fixed charge, and the layer was put at the interface by hand. The potentials have no explicit long-range electrostatics. PET-MAD's energies favour large dipoles more than r²SCAN's do, so it probably exaggerates differences between layers. The slab's free faces can set its gap. The melt's height is fixed by an assumed volume for each oxide, which the added thickness mostly repeats.", "note": "This is one small glass. Its step scatters from glass to glass by 0.6 to 1.2 V, depending on the layer, so only the mean of many is a prediction. A state's shares are as our DFT code divides it among the atoms, and another division would give other shares.", "caution": "Some of these results are doubtful; see the notes after them.", "zero_of_the_shifts": "The blank only adds HfO₂ to HfO₂, which should shift nothing, yet its vacuum step lies 0.26 ± 0.05 V from that of the stack with no layer, for an unknown cause. So the zero of these shifts is unsure by about that much, and those from the blank were mostly more negative than the measured ones.", "threshold_shift_of_all_cells_V": {"mean": -0.447, "standard_error": 0.077, "cells": 127, "mean_from_the_stack_with_no_layer": -0.185}, "r2SCAN": {"vacuum_step_hafnia_less_silica_eV": -0.834, "slab_gap_eV": 2.188, "highest_filled_state_shares": {"O": 0.96, "Si": 0.0, "Hf": 0.04, "Pr": 0.0, "Mo": 0.0}, "lowest_empty_state_shares": {"O": 0.4, "Si": 0.02, "Hf": 0.01, "Pr": 0.0, "Mo": 0.57}, "threshold_shift_V": -1.006, "largest_force_left_eV_per_angstrom": 0.093, "dopants": {"Mo": {"effective_coordination_number": 4.22, "oxygen_bond_angstrom": 1.799, "share_of_its_oxygens_on_Si": 0.17, "share_of_its_oxygens_on_Hf": 0.44}, "Pr": {"effective_coordination_number": 5.38, "oxygen_bond_angstrom": 2.411, "share_of_its_oxygens_on_Si": 0.33, "share_of_its_oxygens_on_Hf": 0.38}}, "Si_O_Si_bridges": 44, "oxygens_on_one_Si": 8, "O_O_bonds": 0}, "structure_from_the_learned_potentials": {"cell_angstrom": [10.5, 10.5, 31.0], "elements": "O Si O Si O O Si Si O Si O Si O O O O Si O O O O Si Si O O O Si O O O O O Si O O O O Si O O O O Si O O Si Si Si O O O Si O O Si O O O O O O Si Si O O O O O Si Si Si Si O Hf O O Hf O O O Hf Hf O O O Hf O Hf O Hf O O Hf O O O O Hf O O O O O Hf Hf O O Hf Hf O O Hf Hf O Hf O O Hf O O O O O O O O Hf O Hf O Hf O O O O O O Hf O O O Hf Hf Hf Pr Mo O O Mo O O Pr Mo O Pr O O O O Pr O O O O O O O O Mo O", "tags": "00111000011111000101011110011001010101110110101111110011011000000000001111222222211212111121222212111111212122222222212111122221112212121111211111111111111111111111111111", "positions_angstrom": [[10.264, 2.8, 5.775], [2.263, 7.018, 7.32], [0.254, 4.422, 15.399], [6.818, 10.415, 12.699], [3.483, 6.833, 11.664], [3.798, 2.827, 8.565], [10.419, 5.594, 7.815], [8.931, 3.667, 6.284], [3.517, 6.931, 6.317], [3.477, 6.024, 13.115], [6.338, 3.19, 9.61], [4.768, 2.852, 9.85], [8.107, 4.328, 11.35], [4.723, 1.354, 10.397], [2.628, 7.058, 8.9], [5.298, 7.05, 8.14], [6.586, 6.3, 8.733], [6.691, 3.087, 17.978], [7.691, 7.498, 8.798], [8.914, 6.787, 10.989], [1.378, 5.684, 7.136], [9.167, 1.665, 13.989], [3.911, 10.43, 12.45], [8.898, 2.32, 10.101], [9.694, 1.123, 15.427], [4.754, 1.205, 6.623], [3.985, 2.627, 6.96], [8.178, 0.595, 13.285], [0.672, 0.214, 11.246], [5.816, 10.239, 8.594], [1.142, 0.468, 6.406], [5.289, 0.497, 13.102], [9.658, 3.0, 8.845], [4.258, 9.629, 11.045], [2.437, 2.69, 6.412], [1.525, 2.819, 11.216], [10.167, 6.987, 8.592], [7.671, 5.882, 11.455], [4.019, 3.844, 10.884], [6.805, 10.259, 11.051], [7.506, 3.908, 5.498], [1.347, 8.158, 10.843], [5.446, 10.421, 10.187], [3.308, 9.922, 7.716], [6.816, 8.966, 13.395], [5.055, 7.336, 6.553], [0.557, 9.467, 10.253], [9.067, 7.609, 9.608], [6.455, 5.954, 10.328], [6.786, 2.308, 11.979], [9.497, 9.087, 10.048], [2.462, 4.123, 11.359], [1.452, 8.335, 6.812], [1.031, 9.946, 8.812], [2.327, 6.898, 10.488], [2.708, 1.014, 12.6], [5.306, 8.948, 6.33], [1.752, 5.364, 10.589], [7.298, 6.034, 13.0], [5.923, 6.235, 5.688], [10.247, 4.506, 8.998], [1.723, 9.815, 7.39], [6.281, 4.722, 6.259], [6.855, 5.044, 7.748], [4.933, 3.802, 6.331], [8.547, 2.899, 7.667], [9.44, 5.187, 6.594], [0.447, 2.175, 8.26], [0.943, 2.064, 6.691], [4.836, 10.209, 7.288], [1.217, 1.471, 12.079], [7.526, 2.948, 10.729], [1.289, 0.781, 16.923], [1.539, 7.38, 18.509], [0.471, 6.285, 25.439], [0.466, 8.727, 25.5], [9.22, 2.339, 25.078], [2.217, 6.334, 23.48], [3.966, 6.284, 25.437], [2.218, 1.087, 23.496], [2.217, 7.58, 25.069], [3.988, 4.174, 19.848], [9.831, 6.902, 14.27], [9.217, 9.059, 23.687], [2.549, 5.662, 19.492], [5.72, 2.339, 25.078], [3.893, 0.167, 21.838], [5.835, 0.855, 21.26], [9.255, 0.78, 17.907], [2.324, 6.423, 21.441], [5.714, 6.338, 23.479], [2.245, 0.459, 19.747], [0.47, 4.922, 23.962], [2.218, 3.805, 23.681], [7.469, 8.727, 25.502], [0.468, 3.484, 25.497], [7.373, 10.273, 21.935], [9.218, 7.583, 25.07], [10.498, 2.297, 20.906], [7.068, 7.623, 20.536], [0.528, 10.438, 21.895], [8.933, 4.049, 19.265], [5.231, 2.697, 20.552], [0.355, 4.245, 19.849], [3.968, 10.174, 23.978], [7.613, 1.897, 20.683], [9.221, 6.335, 23.483], [2.284, 1.843, 18.24], [7.469, 10.175, 23.98], [5.72, 3.81, 23.683], [7.469, 1.042, 25.455], [2.218, 2.337, 25.078], [0.468, 10.174, 23.979], [9.222, 3.805, 23.679], [7.471, 4.921, 23.96], [0.471, 1.04, 25.455], [3.966, 8.725, 25.498], [9.152, 0.593, 21.227], [3.969, 1.039, 25.454], [5.267, 10.117, 19.652], [3.469, 8.464, 18.514], [9.037, 9.078, 16.139], [2.325, 3.016, 20.192], [5.719, 9.063, 23.691], [7.472, 3.484, 25.493], [5.719, 1.091, 23.496], [5.717, 7.581, 25.069], [1.709, 8.088, 20.477], [5.072, 9.463, 17.658], [8.361, 3.01, 14.454], [3.968, 4.921, 23.962], [2.217, 9.06, 23.687], [7.243, 4.904, 21.762], [9.219, 1.086, 23.497], [6.508, 8.234, 17.248], [7.466, 6.287, 25.433], [3.332, 9.209, 13.402], [1.755, 1.449, 21.458], [0.782, 5.11, 21.678], [9.09, 9.706, 19.946], [3.967, 3.482, 25.494], [7.164, 3.755, 20.13], [3.421, 9.273, 20.375], [5.857, 6.459, 21.355], [8.473, 7.906, 18.863], [10.184, 10.281, 16.827], [2.73, 4.579, 12.894], [0.031, 6.222, 19.056], [5.401, 2.15, 17.102], [5.707, 5.241, 19.657], [1.135, 9.334, 15.146], [9.219, 3.076, 16.915], [10.42, 6.101, 15.678], [0.8, 3.278, 18.08], [6.311, 3.889, 13.539], [0.051, 1.862, 13.129], [0.387, 8.963, 17.981], [3.935, 3.203, 18.004], [2.334, 6.832, 14.043], [7.361, 7.586, 14.909], [3.882, 8.736, 15.988], [3.919, 5.079, 21.76], [5.327, 2.796, 15.503], [4.838, 5.85, 13.896], [1.41, 6.948, 16.464], [3.96, 0.857, 17.414], [8.928, 6.005, 16.653], [6.31, 0.612, 16.948], [2.574, 8.463, 14.846], [4.126, 7.669, 21.379]]}, "structure_after_r2SCAN": {"cell_angstrom": [10.5, 10.5, 31.0], "elements": "O Si O Si O O Si Si O Si O Si O O O O Si O O O O Si Si O O O Si O O O O O Si O O O O Si O O O O Si O O Si Si Si O O O Si O O Si O O O O O O Si Si O O O O O Si Si Si Si O Hf O O Hf O O O Hf Hf O O O Hf O Hf O Hf O O Hf O O O O Hf O O O O O Hf Hf O O Hf Hf O O Hf Hf O Hf O O Hf O O O O O O O O Hf O Hf O Hf O O O O O O Hf O O O Hf Hf Hf Pr Mo O O Mo O O Pr Mo O Pr O O O O Pr O O O O O O O O Mo O", "tags": "00111000011111000101011110011001010101110110101111110011011000000000001111222222211212111121222212111111212122222222212111122221112212121111211111111111111111111111111111", "positions_angstrom": [[10.264, 2.8, 5.775], [2.263, 7.018, 7.32], [0.313, 4.19, 15.5], [6.818, 10.364, 12.725], [3.425, 6.695, 11.65], [3.798, 2.827, 8.565], [10.419, 5.594, 7.815], [8.931, 3.667, 6.284], [3.517, 6.931, 6.317], [3.414, 5.789, 13.043], [6.291, 3.227, 9.661], [4.727, 2.839, 9.879], [8.008, 4.308, 11.458], [4.738, 1.332, 10.395], [2.628, 7.058, 8.9], [5.298, 7.05, 8.14], [6.586, 6.3, 8.733], [6.791, 2.803, 17.981], [7.691, 7.498, 8.798], [8.897, 6.732, 10.987], [1.378, 5.684, 7.136], [9.229, 1.525, 14.067], [3.902, 10.406, 12.432], [8.875, 2.361, 10.108], [9.755, 0.909, 15.474], [4.754, 1.205, 6.623], [3.985, 2.627, 6.96], [8.189, 0.555, 13.296], [0.668, 0.122, 11.284], [5.816, 10.239, 8.594], [1.142, 0.468, 6.406], [5.276, 0.437, 13.108], [9.658, 3.0, 8.845], [4.247, 9.604, 11.026], [2.437, 2.69, 6.412], [1.399, 2.722, 11.123], [10.167, 6.987, 8.592], [7.625, 5.886, 11.504], [3.896, 3.774, 10.899], [6.799, 10.195, 11.07], [7.506, 3.908, 5.498], [1.326, 8.095, 10.828], [5.454, 10.395, 10.193], [3.308, 9.922, 7.716], [6.826, 8.938, 13.45], [5.055, 7.336, 6.553], [0.556, 9.42, 10.244], [9.06, 7.581, 9.62], [6.446, 5.966, 10.335], [6.786, 2.226, 11.984], [9.493, 9.056, 10.055], [2.313, 4.04, 11.278], [1.452, 8.335, 6.812], [1.031, 9.946, 8.812], [2.289, 6.826, 10.466], [2.723, 1.019, 12.553], [5.306, 8.948, 6.33], [1.688, 5.302, 10.471], [7.299, 6.055, 13.062], [5.923, 6.235, 5.688], [10.247, 4.506, 8.998], [1.723, 9.815, 7.39], [6.281, 4.722, 6.259], [6.855, 5.044, 7.748], [4.933, 3.802, 6.331], [8.547, 2.899, 7.667], [9.44, 5.187, 6.594], [0.447, 2.175, 8.26], [0.943, 2.064, 6.691], [4.836, 10.209, 7.288], [1.201, 1.408, 12.071], [7.49, 2.936, 10.754], [1.449, 0.511, 16.866], [1.643, 7.072, 18.519], [0.526, 5.967, 25.436], [0.52, 8.409, 25.498], [9.275, 2.021, 25.075], [2.271, 6.016, 23.477], [4.021, 5.966, 25.434], [2.272, 0.769, 23.493], [2.271, 7.262, 25.066], [4.061, 3.873, 19.852], [9.965, 6.669, 14.275], [9.272, 8.741, 23.684], [2.608, 5.359, 19.493], [5.774, 2.021, 25.075], [3.948, -0.157, 21.831], [5.901, 0.551, 21.266], [9.492, 0.628, 18.003], [2.402, 6.122, 21.449], [5.769, 6.02, 23.477], [2.336, 0.153, 19.724], [0.524, 4.604, 23.959], [2.272, 3.487, 23.678], [7.523, 8.409, 25.5], [0.523, 3.166, 25.494], [7.434, 9.964, 21.928], [9.272, 7.265, 25.068], [10.577, 1.991, 20.896], [7.148, 7.275, 20.486], [0.585, 10.13, 21.883], [9.006, 3.755, 19.278], [5.295, 2.389, 20.548], [0.429, 3.922, 19.864], [4.022, 9.855, 23.976], [7.668, 1.584, 20.676], [9.275, 6.017, 23.481], [2.397, 1.564, 18.246], [7.524, 9.857, 23.978], [5.774, 3.491, 23.68], [7.524, 0.724, 25.452], [2.273, 2.019, 25.076], [0.522, 9.856, 23.976], [9.276, 3.487, 23.676], [7.526, 4.603, 23.957], [0.526, 0.722, 25.452], [4.021, 8.407, 25.496], [9.208, 0.276, 21.202], [4.024, 0.721, 25.451], [5.352, 9.822, 19.641], [3.574, 8.152, 18.484], [9.123, 8.9, 16.227], [2.407, 2.7, 20.199], [5.774, 8.745, 23.688], [7.526, 3.166, 25.49], [5.773, 0.773, 23.493], [5.772, 7.263, 25.066], [1.803, 7.791, 20.469], [5.164, 9.208, 17.642], [8.458, 2.873, 14.59], [4.022, 4.603, 23.959], [2.272, 8.742, 23.685], [7.301, 4.577, 21.767], [9.273, 0.768, 23.495], [6.612, 7.99, 17.2], [7.521, 5.968, 25.43], [3.277, 9.192, 13.368], [1.828, 1.113, 21.45], [0.849, 4.815, 21.668], [9.132, 9.424, 19.895], [4.022, 3.164, 25.492], [7.231, 3.443, 20.131], [3.52, 8.96, 20.348], [5.94, 6.146, 21.342], [8.573, 7.588, 18.797], [10.338, 10.065, 16.91], [2.422, 4.506, 12.822], [0.093, 5.951, 19.016], [5.502, 1.894, 17.073], [5.774, 4.927, 19.653], [1.137, 9.093, 15.173], [9.297, 2.83, 16.966], [10.495, 5.879, 15.721], [0.899, 2.983, 18.092], [6.482, 3.787, 13.603], [0.086, 1.769, 13.179], [0.501, 8.722, 18.016], [4.025, 2.934, 17.995], [2.476, 6.698, 14.09], [7.615, 7.581, 14.941], [3.951, 8.587, 15.952], [3.978, 4.765, 21.759], [5.443, 2.597, 15.493], [4.773, 5.39, 13.716], [1.489, 6.695, 16.483], [4.069, 0.593, 17.417], [8.968, 5.874, 16.657], [6.392, 0.345, 16.882], [2.638, 8.352, 14.811], [4.21, 7.354, 21.36]]}, "notes_on_the_results": {"known_limit": "Where our DFT code holds a lanthanide's 4f shell in the core, it uses pslibrary's PAW files with an added f projector. That projector was set by agreement with VASP, so a repeat in VASP isn't wholly independent. "}, "run_times": ["melt and quench of 2 cells with the learned potential PET-MAD, 64 runs (170 atoms): 4,188 to 8,327 s each on 4 vCPUs (AMD EPYC).", "r²SCAN relaxation in our DFT code, 128 runs (170 atoms): 178 to 1,289 s each on 16 vCPUs (AMD EPYC, Intel Xeon).", "HSE06 single point in our DFT code, 4 runs (170 atoms): 519 to 1,327 s each on 16 vCPUs (AMD EPYC, Intel Xeon)."]}